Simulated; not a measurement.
{"formula": "Li2CaCu2As2", "space_group": "R-3m", "property": "band gap", "method": {"name": "HSE06, without phonons or spin–orbit coupling", "program": "dft", "known_error": "In our tests HSE06 closed several narrow gaps, of up to 0.3 eV, and an optical one of 0.75 eV. A zero can also be false where the real crystal has a lower symmetry."}, "structure": {"cell": {"a": 4.15, "c": 23.674}, "sites": [["Li", "6c", 0, 0, 0.1374], ["Ca", "3a", 0, 0, 0], ["Cu", "6c", 0, 0, 0.4231], ["As", "6c", 0, 0, 0.2499]], "relaxed_in": "r²SCAN", "starting_structure": "a calculated one from the Alexandria database"}, "values": {"band_gap_eV": 0.0}, "ground_state": {"method": "r²SCAN", "program": "dft", "energy_above_hull_meV_per_atom": 0, "band_gap_eV": 0.0, "magnetic_order": "none"}, "notes_on_the_results": {"notes": ["The bands touch, cross or nearly do, so any gap is under 0.05 eV.", "The band edges aren't followed once the gap has closed, so how far the bands overlap or have crossed is unknown."]}, "run_times": {"this_property": ["HSE06 single point with band energies (7 atoms, 196 k-points, bands at 4 k-points): 22 s on 16 vCPUs (AMD EPYC)."]}}